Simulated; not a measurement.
{"formula": "Yb2O2(SO4)", "space_group": "C2/c", "property": "Bader charges", "method": {"name": "r²SCAN, with Bader's analysis of the density", "program": "our DFT code", "known_error": "In our tests on over 100 crystals, our DFT code's and VASP's mean charges of an element differed by 0.01 e in the median, and by about 0.3 e at most, in perchlorates, where our DFT code's match a calculation with all the electrons."}, "notes": ["Sites are numbered by element in the order of the structure's list, and are given only where an element's atoms differ by 0.05 e or more.", "A Bader charge is not an oxidation state: in a salt it's usually smaller, and in an alloy it also counts how the atoms share the space.", "Our own script averages the atoms' charges, and gives any maximum of the density on a bond between two like atoms of a non-metal or metalloid to those atoms.", "The values leave out spin–orbit coupling.", "The remaining notes are on the crystal's structure and ground state.", "r²SCAN binds trivalent Yb too weakly, by about 0.6 eV for each Yb atom beyond its usual error, and divalent YbCl₂ by 0.4, in our tests against measurement. It also puts Yb's filled 4f levels too high, which narrows the gap of a compound of divalent Yb or closes it.", "Beside the open 4f shell of trivalent Ce, Eu or Yb, the gap in r²SCAN usually opens at the 4f levels, and was 4 to 8 times too narrow in our tests on five oxides.", "r²SCAN can choose the wrong magnetic order, or give one to a crystal that really has none."], "caution": "The crystal's structure or ground state is in some doubt; see the notes after the results.", "structure": {"cell": {"a": 13.239, "b": 4.105, "c": 7.899, "beta": 108.11}, "sites": [["Yb", "8f", 0.1715, 0.0118, 0.084], ["S", "4e", 0, 0.4475, 0.25], ["O", "8f", 0, 0.2325, 0.0986], ["O", "8f", 0.0958, 0.3497, 0.7997], ["O", "8f", 0.2447, 0.4774, 0.6228]], "relaxed_in": "r²SCAN", "starting_structure": "a guess, made by putting other elements into another crystal's structure, and relaxing or resizing it with learned potentials"}, "values": {"mean_charges_e": {"Yb": 2.2, "S": 4.11, "O": -1.42}, "charges_of_unlike_sites_e": {"O1": -1.44, "O2": -1.45, "O3": -1.36}, "mean_basin_volumes_Å3": {"Yb": 12.3, "S": 3.2, "O": 12.4}}, "ground_state": {"method": "r²SCAN", "program": "our DFT code", "energy_above_hull_meV_per_atom": 0, "magnetic_order": "ferromagnetic", "kind_of_order_is_decided_in_this_method": false}, "notes_on_the_results": {"notes": ["The remaining notes are on the crystal's structure and ground state.", "Learned potentials relaxed some other structures of this formula and put them higher, and DFT didn't calculate them, so one may still be lower.", "The magnetic order is undecided, since the lowest states are too close to rank with confidence."]}, "run_times": {"this_property": ["Our DFT code, r²SCAN single point with Bader charges (18 atoms, 240 k-points, spin-polarised): 3.6 min on 16 vCPUs (Intel Xeon)."]}}